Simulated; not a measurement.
{"formula": "La4Bi2O9", "space_group": "P1", "property": "infrared spectrum", "method": {"name": "r²SCAN, from the harmonic vibrations at Γ and the Born charges", "program": "dft", "known_error": "In our tests of r²SCAN on 200 measured infrared and Raman lines of 41 crystals, half of the frequencies were within 1.6% and nine in ten within 7%, soft ones worst, but no intensity was compared with a measurement."}, "notes": ["By symmetry, the optical modes are 42A, seen in both Raman and infrared spectra.", "Only a few kinds of bond are examined in naming a mode's motion, so it may also stretch others.", "The lines are at their harmonic, transverse frequencies. Stability away from Γ wasn't calculated. Intensities are areas, averaged over directions and for a mole of the formula as it's written. A relative one has the largest as 100. Only the main shares of the kinetic energy are given.", "r²SCAN can greatly overstate the polar distortion of a salt of Pb or Bi, and the frequencies and the static permittivity may then be well off.", "The values leave out spin–orbit coupling.", "The remaining notes are on the crystal's structure and ground state.", "With spin–orbit coupling a gap in r²SCAN is usually too narrow, so it needn't be nearer the real one than the gap without."], "caution": "The crystal's structure or ground state is in some doubt; see the notes after the results.", "structure": {"cell": {"a": 5.815, "b": 5.842, "c": 9.325, "alpha": 108.78, "beta": 93.94, "gamma": 92.45}, "sites": [["La", "1a", 0, 0, 0], ["La", "1a", 0.0092, 0.3597, 0.723], ["La", "1a", 0.0465, 0.6783, 0.3611], ["La", "1a", 0.5638, 0.4941, 0.0176], ["Bi", "1a", 0.4609, 0.8434, 0.7441], ["Bi", "1a", 0.6219, 0.0811, 0.3179], ["O", "1a", 0.1668, 0.598, 0.5796], ["O", "1a", 0.2702, 0.1703, 0.8591], ["O", "1a", 0.2928, 0.7077, 0.9003], ["O", "1a", 0.3832, 0.7468, 0.2599], ["O", "1a", 0.7608, 0.6578, 0.844], ["O", "1a", 0.7666, 0.1747, 0.8648], ["O", "1a", 0.8241, 0.8332, 0.1748], ["O", "1a", 0.837, 0.3302, 0.2028], ["O", "1a", 0.8519, 0.0498, 0.4926]], "relaxed_in": "r²SCAN", "starting_structure": "a calculated one from the Materials Project"}, "values": {"infrared_active_lines": 42, "strongest_line_cm-1": 292, "its_intensity_km_per_mol": 1600, "total_intensity_km_per_mol": 13524, "highest_polar_longitudinal_frequency_cm-1": 604, "lines": [{"frequency_cm-1": 50, "symmetry": "A", "relative_intensity": 0, "raman_active": true, "kinetic_energy": "Bi 49%, La 36%, O 15%"}, {"frequency_cm-1": 59, "symmetry": "A", "relative_intensity": 0, "raman_active": true, "kinetic_energy": "Bi 66%, La 25%"}, {"frequency_cm-1": 75, "symmetry": "A", "relative_intensity": 3, "raman_active": true, "kinetic_energy": "Bi 64%, O 22%"}, {"frequency_cm-1": 84, "symmetry": "A", "relative_intensity": 10, "raman_active": true, "kinetic_energy": "La 44%, Bi 31%, O 25%"}, {"frequency_cm-1": 95, "symmetry": "A", "relative_intensity": 0, "raman_active": true, "kinetic_energy": "La 52%, Bi 29%, O 20%"}, {"frequency_cm-1": 98, "symmetry": "A", "relative_intensity": 9, "raman_active": true, "kinetic_energy": "Bi 35%, La 34%, O 30%"}, {"frequency_cm-1": 105, "symmetry": "A", "relative_intensity": 0, "raman_active": true, "kinetic_energy": "La 61%, Bi 20%, O 19%"}, {"frequency_cm-1": 115, "symmetry": "A", "relative_intensity": 0, "raman_active": true, "kinetic_energy": "La 49%, Bi 28%, O 23%"}, {"frequency_cm-1": 121, "symmetry": "A", "relative_intensity": 1, "raman_active": true, "kinetic_energy": "La 82%"}, {"frequency_cm-1": 129, "symmetry": "A", "relative_intensity": 2, "raman_active": true, "kinetic_energy": "La 64%, O 22%"}, {"frequency_cm-1": 135, "symmetry": "A", "relative_intensity": 2, "raman_active": true, "kinetic_energy": "La 63%, O 21%, Bi 16%"}, {"frequency_cm-1": 141, "symmetry": "A", "relative_intensity": 6, "raman_active": true, "kinetic_energy": "La 53%, O 32%, Bi 15%"}, {"frequency_cm-1": 152, "symmetry": "A", "relative_intensity": 0, "raman_active": true, "kinetic_energy": "La 53%, O 25%, Bi 22%"}, {"frequency_cm-1": 155, "symmetry": "A", "relative_intensity": 13, "raman_active": true, "kinetic_energy": "La 62%, O 30%"}, {"frequency_cm-1": 174, "symmetry": "A", "relative_intensity": 8, "raman_active": true, "kinetic_energy": "La 50%, O 42%"}, {"frequency_cm-1": 178, "symmetry": "A", "relative_intensity": 16, "raman_active": true, "kinetic_energy": "O 52%, La 43%"}, {"frequency_cm-1": 181, "symmetry": "A", "relative_intensity": 16, "raman_active": true, "kinetic_energy": "La 48%, O 44%"}, {"frequency_cm-1": 197, "symmetry": "A", "relative_intensity": 13, "raman_active": true, "kinetic_energy": "La 62%, O 34%"}, {"frequency_cm-1": 204, "symmetry": "A", "relative_intensity": 45, "raman_active": true, "kinetic_energy": "O 64%, La 31%"}, {"frequency_cm-1": 210, "symmetry": "A", "relative_intensity": 3, "raman_active": true, "kinetic_energy": "O 66%, La 28%"}, {"frequency_cm-1": 218, "symmetry": "A", "relative_intensity": 71, "raman_active": true, "kinetic_energy": "O 77%, La 16%"}, {"frequency_cm-1": 231, "symmetry": "A", "relative_intensity": 19, "raman_active": true, "kinetic_energy": "O 84%"}, {"frequency_cm-1": 239, "symmetry": "A", "relative_intensity": 33, "raman_active": true, "kinetic_energy": "O 79%"}, {"frequency_cm-1": 271, "symmetry": "A", "relative_intensity": 22, "raman_active": true, "kinetic_energy": "O 93%"}, {"frequency_cm-1": 276, "symmetry": "A", "relative_intensity": 41, "raman_active": true, "kinetic_energy": "O 92%"}, {"frequency_cm-1": 287, "symmetry": "A", "relative_intensity": 11, "raman_active": true, "kinetic_energy": "O 96%"}, {"frequency_cm-1": 292, "symmetry": "A", "relative_intensity": 100, "raman_active": true, "kinetic_energy": "O 92%"}, {"frequency_cm-1": 295, "symmetry": "A", "relative_intensity": 69, "raman_active": true, "kinetic_energy": "O 94%"}, {"frequency_cm-1": 324, "symmetry": "A", "relative_intensity": 73, "raman_active": true, "kinetic_energy": "O 91%"}, {"frequency_cm-1": 328, "symmetry": "A", "relative_intensity": 46, "raman_active": true, "kinetic_energy": "O 92%"}, {"frequency_cm-1": 345, "symmetry": "A", "relative_intensity": 64, "raman_active": true, "kinetic_energy": "O 94%"}, {"frequency_cm-1": 350, "symmetry": "A", "relative_intensity": 37, "raman_active": true, "kinetic_energy": "O 97%"}, {"frequency_cm-1": 378, "symmetry": "A", "relative_intensity": 26, "raman_active": true, "kinetic_energy": "O 98%"}, {"frequency_cm-1": 406, "symmetry": "A", "relative_intensity": 14, "raman_active": true, "kinetic_energy": "O 98%", "motion": "stretches Bi–O"}, {"frequency_cm-1": 425, "symmetry": "A", "relative_intensity": 0, "raman_active": true, "kinetic_energy": "O 99%"}, {"frequency_cm-1": 432, "symmetry": "A", "relative_intensity": 8, "raman_active": true, "kinetic_energy": "O 99%"}, {"frequency_cm-1": 451, "symmetry": "A", "relative_intensity": 33, "raman_active": true, "kinetic_energy": "O 97%", "motion": "stretches Bi–O"}, {"frequency_cm-1": 520, "symmetry": "A", "relative_intensity": 7, "raman_active": true, "kinetic_energy": "O 98%", "motion": "stretches Bi–O"}, {"frequency_cm-1": 530, "symmetry": "A", "relative_intensity": 1, "raman_active": true, "kinetic_energy": "O 97%", "motion": "stretches Bi–O"}, {"frequency_cm-1": 543, "symmetry": "A", "relative_intensity": 2, "raman_active": true, "kinetic_energy": "O 99%"}, {"frequency_cm-1": 548, "symmetry": "A", "relative_intensity": 5, "raman_active": true, "kinetic_energy": "O 97%"}, {"frequency_cm-1": 583, "symmetry": "A", "relative_intensity": 12, "raman_active": true, "kinetic_energy": "O 96%", "motion": "stretches Bi–O"}]}, "ground_state": {"method": "r²SCAN", "program": "dft", "energy_above_hull_meV_per_atom": 96, "magnetic_order": "none"}, "notes_on_the_results": {"notes": ["The Born charges, as means over directions and each element's atoms, are 4.03 for La, 3.36 for Bi and −2.54 for O. A line's dipole needn't follow from the mean Born charges, since their principal values run from 3.04 to 4.91 for La, from 2.18 to 5.04 for Bi and from −4.20 to −1.02 for O.", "The remaining notes are on the crystal's structure and ground state.", "The crystal's relaxation moved far from the starting structure.", "Without spin–orbit coupling, a wide gap in r²SCAN of an oxide of Bi is typically within about 10% of the measured edge of absorption."]}, "run_times": {"this_property": ["r²SCAN DFPT Γ-point phonons, permittivity and Born charges with their ground state (15 atoms, 36 k-points, further k-points of its own for the field's response): 65 s on 16 vCPUs (AMD EPYC)."]}}